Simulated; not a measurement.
{"formula": "FrNi2Se3", "space_group": "R-3m", "property": "spin–orbit splittings at the band edges", "method": {"name": "r²SCAN with spin–orbit coupling", "program": "dft", "known_error": "In our tests on 11 semiconductors with no atom heavier than tellurium, r²SCAN's split-off energies were typically 5% under the measured ones (in Carrier and Wei, arXiv:cond-mat/0403409), while its gaps are usually too narrow, and its spin splittings have had only one test against measurement (Sakano et al., arXiv:1205.3005)."}, "notes": ["The bands, and so the gap, were made self-consistent with spin–orbit coupling, with no atom moved.", "The crystal has an inversion, which with time reversal keeps every level twofold, so no band's spins are split.", "Coordinates of k are in the reciprocal axes of the conventional cell.", "The remaining notes are on the crystal's structure and ground state.", "Rough estimates, from structures that learned potentials relaxed, put some other structures of this formula higher, and DFT didn't calculate them.", "Nearly all the compounds of Fr from which the hull is built are copies of like elements' compounds, so a missing competing phase is likelier than usual."], "caution": "The crystal's structure or ground state is in some doubt; see the notes after the results.", "values": {"r²SCAN_gap_without_the_coupling_eV": 0.52, "r²SCAN_gap_with_the_coupling_eV": 0.46, "valence_top_at": "zone-boundary point k = (0, 0.5, 1)", "conduction_bottom_at": "zone-boundary point k = (0, 0.5, 1)", "valence_spin_splitting_meV": 0, "valence_spin_splitting_coefficient_α_eV_Å": 0, "conduction_spin_splitting_meV": 0, "conduction_spin_splitting_coefficient_α_eV_Å": 0}, "structure": {"cell": {"a": 6.987, "c": 21.741}, "sites": [["Fr", "6c", 0, 0, 0.1993], ["Ni", "3a", 0, 0, 0], ["Ni", "9e", 0.5, 0, 0], ["Se", "18h", 0.1615, 0.8385, 0.6121]], "relaxed_in": "r²SCAN+rVV10", "starting_structure": "a guess, made by putting other elements into another crystal's structure, with its cell estimated from like compounds, by learned potentials and a fit to DFT's volumes"}, "ground_state": {"method": "r²SCAN+rVV10", "program": "dft", "energy_above_hull_meV_per_atom": 2, "magnetic_order": "none"}, "notes_on_the_results": {"notes": ["Without the coupling, neither edge is a threefold level that lies clear of the other bands, so no split-off energy is given.", "The remaining notes are on the crystal's structure and ground state.", "At its size, the gap in r²SCAN+rVV10 is typically 20 to 40% too narrow, by our tests, and can be under half the real one."]}, "run_times": {"this_property": ["r²SCAN single point, 2 runs (12 atoms): 25 s (50 k-points) and 53 s (162 k-points) on 4 vCPUs (Intel Xeon).", "r²SCAN single point with band energies (12 atoms, 108 k-points, bands at 61 k-points): 29 s on 16 vCPUs (Intel Xeon).", "r²SCAN single point with band energies (12 atoms, 108 k-points, bands at 25 k-points): 58 s on 4 vCPUs (Intel Xeon).", "r²SCAN+SOC single point with band energies (12 atoms, 4×4×4 k-mesh, with a search for the band edges over many further k-points): 2.2 min on 16 vCPUs (AMD EPYC).", "Together these used 51 vCPU-minutes."]}}